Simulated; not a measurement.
{"formula": "C2H4O2N2", "space_group": "P2_1/c", "property": "lattice thermal conductivity", "of": {"temperature_K": 600}, "method": {"name": "the phonons' Boltzmann equation with three-phonon, four-phonon and isotope scattering, and wave-like tunnelling between branches, on forces from r²SCAN+rVV10", "program": "The DFT code, phono3py 4.13 and FourPhonon 1.3, with our own scripts for the force constants", "known_error": "In our tests near 300 K, some in PBEsol, crystals that were too anharmonic for this method or had imaginary modes came out at 0.3 to 4 times the measured value."}, "notes": ["Wavevectors q are in the reciprocal axes of the conventional cell.", "The remaining notes are on the crystal's structure and ground state.", "In a crystal of molecules, the gap in r²SCAN+rVV10 was typically 35 to 45% narrower than by G₀W₀ in our tests."], "caution": "Some of these results are doubtful; see the notes after them.", "structure": {"cell": {"a": 3.384, "b": 6.15, "c": 8.778, "beta": 110.59}, "sites": [["C", "4e", 0.1071, 0.2217, 0.1381], ["H", "4e", 0.0212, 0.6131, 0.8718], ["H", "4e", 0.2927, 0.6698, 0.5996], ["O", "4e", 0.3834, 0.1506, 0.2623], ["N", "4e", 0.0645, 0.6052, 0.4967]], "relaxed_in": "r²SCAN+rVV10", "starting_structure": "a measured one from the Crystallography Open Database"}, "values": {"conductivity_W_per_m_K": null}, "ground_state": {"method": "r²SCAN+rVV10", "program": "dft", "energy_above_hull_meV_per_atom": 232, "magnetic_order": "none"}, "notes_on_the_results": {"notes": ["The conductivity isn't settled, since the calculation gives its phonons a mean width of 30.9% of their frequencies, counting none as over 100%, which is too wide for the method, whose limit is 8%. That width may be the method's error, since the crystal has stiff bonds, with phonons up to 3137 cm⁻¹, and where such bonds swing, as in a molecular ion, this method can overstate four-phonon scattering. Without four-phonon scattering, whose calculated rates are unsure once they are so high, the mean width would be 3.8%. The fitted force constants give no imaginary phonon.", "Much of the heat would pass by tunnelling between modes, which this method overestimates in a crystal of weakly bound layers, chains or molecules. The solution itself came to 1.86 W/(m K), as a mean over directions. That and the figures below may be far off, and count as no values. In our tests, crystals that were too anharmonic mostly came out at 0.4 to 0.9 times their measured conductivities, but CuI at 4 times. The force constants were fitted to the forces in 70 randomly displaced supercells, with Born charges found by perturbation theory with r²SCAN.", "By direction, the solution came to 0.89 W/(m K) along a, 2.24 along b and 1.67 along c, and its principal values are 0.49, 2.24 and 2.85. The lowest lies 24° from a. The lowest isn't settled, since much of it is tunnelling between modes, which this method overestimates across weakly bound layers or chains. The middle principal value, 2.24, may be too high, since 83% of it is tunnelling between modes, which this method overestimates across weakly bound chains or molecules.", "The heat capacity is 3.02 MJ/(m³ K). In displacements as large as classical thermal motion's, the cubic forces are 19% of the harmonic ones. The strongest bonds set that figure, which says little of a loosely held atom. Over all the modes, most of which carry little heat, the phonons' widths are on average 30.9% of their frequencies, and would be 3.8% without four-phonon scattering. Four-phonon collisions make 42% of the scattering of those that carry the heat.", "Half of the heat is carried by phonons below 55 cm⁻¹, and nine tenths below 166, in a spectrum that reaches 3137 and whose widest gap runs from 1756 to 3011. Half is carried by free paths of over 2.9 nm, in modes that hold 0.76% of the heat capacity. Half is carried by phonons that are faster than 3.1 km/s, and half by those that live longer than 0.86 ps. These medians follow whichever modes still carry the heat, so more scattering can raise them.", "By frequency, in steps of 50 cm⁻¹ from zero, the shares of the heat are 37, 43, 9, 2, 1, 1 and 2%, with 4% above 350. By branch, counted from the lowest at each wavevector, the first 6 carry 27, 27, 24, 3, 2 and 2%, and the other 54 together 15%.", "These are the 8 modes with the largest shares of the heat on this mesh of 385 wavevectors, each with its number of equivalent wavevectors, its frequency, speed and lifetime, and their joint share: branch 3 at q = (0, 0, 1/5), ×2, 55 cm⁻¹, 7.2 km/s, 2.4 ps, 5.4%; branch 3 at q = (1/11, 0, 0), ×2, 52 cm⁻¹, 6.8 km/s, 1.8 ps, 4.1%; branch 3 at q = (0, 1/7, 0), ×2, 35 cm⁻¹, 4.4 km/s, 4.0 ps, 3.2%; branch 1 at q = (1/11, 1/7, −1/5), ×4, 25 cm⁻¹, 3.8 km/s, 2.7 ps, 3.1%; branch 2 at q = (0, 1/7, 1/5), ×4, 34 cm⁻¹, 3.4 km/s, 3.1 ps, 2.7%; branch 1 at q = (1/11, 0, −1/5), ×2, 12 cm⁻¹, 3.6 km/s, 3.9 ps, 2.5%; branch 2 at q = (1/11, 0, 0), ×2, 34 cm⁻¹, 4.1 km/s, 2.9 ps, 2.4%; branch 2 at q = (0, 0, 1/5), ×2, 35 cm⁻¹, 4.3 km/s, 2.8 ps, 2.1%. The modes nearest Γ also stand for the longer waves that the mesh misses, so their shares, and those of the lowest frequencies, depend on the mesh. The four-phonon rates are sampled at random, so the lifetime and share of a mode that is scattered mostly that way can be far off.", "It would be 41% higher without four-phonon scattering, the same with one isotope of each element, and the same by relaxation times, which treat every collision as resisting the flow. Tunnelling between modes gives 73% of it, or 1.3 W/(m K), which is left out of the shares of the heat above. Our own correction for the longest sound waves, which phono3py's mesh samples poorly, gives 4% of the conductivity. In grains of 100 nm, whose walls scatter every phonon, it is 1.83 W/(m K), or 98% as much. That includes 1.3 W/(m K) of tunnelling, which was calculated again with the walls' scattering added to the modes' widths. Of the heat in those grains, tunnelling aside, half is carried below 58 cm⁻¹ and nine tenths below 174, and the lowest three branches carry 77%. Tunnelling isn't calculated again for the mean values without four-phonon scattering and with one isotope of each element, but is held at 1.3 W/(m K).", "By the fitted force constants, the lowest optical mode at Γ is 82 cm⁻¹, moving the atoms mostly along a, with 74% of its kinetic energy on O and 23% on C; and the lowest mode of the waves that double the cell, at q = (0, 0, 1/2), is 45 cm⁻¹, moving the atoms mostly along a, with 46% of its kinetic energy on O, 25% on C and 24% on N. A mode can be low because its atoms are heavy, so these shares needn't show which atom is held most loosely.", "At 600 K its phonons are strongly damped. Heat then also shifts their frequencies, which is left out, and can change the value by a third or more. The widths and the four-phonon share may be too high, and the conductivity too low, since the crystal has stiff bonds, with phonons up to 3137 cm⁻¹, and where such bonds swing, as in a molecular ion, this method can overstate four-phonon scattering. Hydrogen's zero-point motion is large, and its effect on the force constants is left out. In our test, r²SCAN gave LiH 1.5 times its measured conductivity, and NaH 3 times a pressed pellet's.", "A separate calculation of its harmonic spectrum, by frozen waves, found no imaginary mode at its own wavevectors.", "The remaining notes are on the crystal's structure and ground state.", "Learned potentials relaxed some other structures of this formula and put them higher, and DFT didn't calculate them, so one may still be lower."]}, "run_times": {"this_property": ["Drawing of randomly displaced supercells: 3 s on 4 vCPUs (AMD EPYC).", "r²SCAN+rVV10 single point, 74 runs: from 4 s (60 atoms, 2×2×2 k-mesh) to 21 s (80 atoms, 4 k-points) on 16 vCPUs, summing to 11 min.", "r²SCAN DFPT permittivity and Born charges with their ground state (20 atoms, 60 k-points, further k-points of its own for the field's response): 8 s on 16 vCPUs (Intel Xeon).", "phono3py and FourPhonon, phonon Boltzmann transport with three-phonon scattering and randomly sampled four-phonon processes, after a fit of force constants to given forces (20 atoms, 385 three-phonon q-points): 5.8 min on 16 vCPUs (Intel Xeon).", "Together these used 4.6 vCPU-hours."]}}